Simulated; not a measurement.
{"formula": "FeB", "space_group": "Pnma", "property": "altermagnetism and spin splitting", "method": {"name": "r²SCAN", "program": "dft", "known_error": "Its classing of a given order agreed with a second analysis for all 137 antiferromagnets in our tests, so it is as sure as the calculated order and structure."}, "notes": ["In the calculated order, spins are parallel out to 2.61 Å, and opposed in half of the Fe–Fe pairs at 2.65 Å and in 1/4 at 2.93 Å. The real crystal's pattern can be another.", "The remaining notes are on the crystal's structure and ground state.", "A real form can lie above another if it is made at high pressure or temperature. DFT can also misrank two forms, as r²SCAN puts rutile above anatase, and hcp Co above bcc.", "r²SCAN puts the magnetic metals Cr, Fe and Co too low in energy beside many of their compounds, so one that has been made can seem unstable, most of all where that element is among its competing phases.", "r²SCAN can give a metal moments that are too large, or that the real one lacks, and can choose the wrong order."], "caution": "The crystal's structure or ground state is in some doubt; see the notes after the results.", "values": {"is_altermagnet": false, "largest_spin_moment_within_a_sphere_μB": 2.19, "best_other_order_less_best_altermagnet_meV_per_magnetic_atom": -101}, "measured": ["Measured: ordered moment 1.1 μB (for Fe, 4 K, magnetisation)."], "structure": {"cell": {"a": 5.488, "b": 2.926, "c": 4.05}, "sites": [["Fe", "4c", 0.1806, 0.25, 0.1207], ["B", "4c", 0.0357, 0.25, 0.6156]], "relaxed_in": "r²SCAN", "starting_structure": "a measured one from the Crystallography Open Database"}, "ground_state": {"method": "r²SCAN", "program": "dft", "energy_above_hull_meV_per_atom": 20, "magnetic_order": "antiferromagnetic"}, "notes_on_the_results": {"notes": ["It isn't an altermagnet, since a translation takes one spin's atoms to the other's, which makes the two spins' bands the same at every k-point. Of the orders that were searched, the best altermagnet lies 101 meV per Fe higher. That compares the best order of each sort on the structure and k-points of the search's rougher runs, and so leaves out what each gains by relaxing.", "The remaining notes are on the crystal's structure and ground state.", "The crystal lies 20 meV per atom above another structure of this formula, one from the Materials Project in space group Cmcm.", "In its magnetic order, a distortion strains the crystal by up to 0.3% and shifts atoms by up to 0.04 Å, which is averaged out in the structure that is given."]}}